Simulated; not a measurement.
{"formula": "BiTaO4", "space_group": "C2/c", "property": "orbital make-up of the electronic states", "method": {"name": "r²SCAN, with Löwdin's projections of the states", "program": "our DFT code", "known_error": "In our tests on 61 crystals, our DFT code and VASP agreed within 0.05 eV on a centre and 1 point on a share nine times in ten, but another choice of orbitals often changes a share by 10 to 60% of itself, and typically moves a centre by 0.1 eV, or by 0.3 for an early metal's d and 0.7 for a metal's p."}, "notes": ["Our DFT code projects the states on free atoms' orbitals, made orthogonal by Löwdin's method, and our own script averages over energy, so counts and shares are approximate.", "A shell's centre is the mean energy of the middle 80% of its filled states, over all its element's atoms, and its marks are the means around their 10% and 90% points. Its count includes its share of the bonds, so a formally empty shell has one too.", "What a shell has below the lowest energy that is counted, as in the 2s bands of N, O and F, is left out, so its count can be short.", "Energies are from the valence-band top, and states are counted down to −12 eV, or −17 for Bi 6s. A shell may have gaps between its marks, so its centre is a mean and needn't be a level. Weight in a distant band can pull a mark far out, and the centre too.", "The shares of the highest filled and the lowest empty state are means over any states that are degenerate with them. Those within 0.3 eV can differ, since a flatter band nearby can outweigh that state.", "The rest of the states lies in shells that aren't named, such as most elements' outer s, or in no orbital, as between the atoms. Most metals' empty p shells aren't projected on, so their neighbours' counts and shares take in part of that weight.", "These states are calculated without spin–orbit coupling, which would split Bi 6p and Ta 5d.", "The remaining notes are on the crystal's structure and ground state.", "With spin–orbit coupling a gap in r²SCAN is usually too narrow, so it needn't be nearer the real one than the gap without."], "caution": "The crystal's structure or ground state is in some doubt; see the notes after the results.", "structure": {"cell": {"a": 5.988, "b": 12.754, "c": 5.337, "beta": 112.09}, "sites": [["Bi", "4e", 0, 0.1723, 0.25], ["Ta", "4e", 0, 0.4326, 0.25], ["O", "8f", 0.1891, 0.455, 0.6452], ["O", "8f", 0.2325, 0.3229, 0.2786]], "relaxed_in": "r²SCAN", "starting_structure": "a calculated one from the Alexandria database"}, "values": {"filled_shells": {"Bi 6s": {"electrons_per_atom": 1.8, "centre_eV": -8.17, "lower_mark_eV": -10.0, "upper_mark_eV": -0.8}, "Bi 6p": {"electrons_per_atom": 1.1, "centre_eV": -4.0, "lower_mark_eV": -5.4, "upper_mark_eV": -2.0}, "Ta 5d": {"electrons_per_atom": 2.3, "centre_eV": -4.03, "lower_mark_eV": -5.5, "upper_mark_eV": -1.9}, "O 2p": {"electrons_per_atom": 4.9, "centre_eV": -2.74, "lower_mark_eV": -5.1, "upper_mark_eV": -1.1}}, "shares_within_0.3_eV_of_the_valence_band_top_percent": {"O 2p": 77, "Bi 6s": 16, "Ta 5d": 4, "the rest": 2}, "shares_within_0.3_eV_of_the_conduction_band_bottom_percent": {"Bi 6p": 71, "Ta 5d": 10, "O 2p": 8, "the rest": 10}, "shares_of_the_highest_filled_state_percent": {"O 2p": 78, "Bi 6s": 17, "Ta 5d": 3, "the rest": 2}, "shares_of_the_lowest_empty_state_percent": {"Bi 6p": 71, "Ta 5d": 12, "O 2p": 6, "the rest": 11}}, "ground_state": {"method": "r²SCAN", "program": "our DFT code", "energy_above_hull_meV_per_atom": 147, "magnetic_order": "none"}, "notes_on_the_results": {"notes": ["The remaining notes are on the crystal's structure and ground state.", "The crystal lies 147 meV per atom above another structure of this formula, a measured one (COD 1532721) in space group Pnna.", "Without spin–orbit coupling, a wide gap in r²SCAN of an oxide of Bi is typically within about 10% of the measured edge of absorption."]}, "run_times": {"this_property": ["Our DFT code, r²SCAN single point with density of states (12 atoms, 5×5×5 k-mesh, 11×11×11 k-mesh for the density of states): 29 s on 16 vCPUs (AMD EPYC)."]}}